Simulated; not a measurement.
{"formula": "KPF6", "space_group": "Fm-3m", "property": "effective masses", "method": {"name": "r²SCAN without spin–orbit coupling or phonons, as the bare bands' conductivity masses, averaged over each edge's carriers at 300 K", "program": "The DFT code and BoltzTraP2 26.3.1", "known_error": "We have no test on bands as narrow as its holes', whose masses depend strongly on the functional, and whose real carriers often hop as small polarons, while in our tests the electrons' masses of 12 semiconductors were 8% off HSE06's."}, "notes": ["The distance to the next band is the least at one k-point, among the states within 0.1 eV of the edge.", "Values are capped at 50 mₑ. A heavier mass is only rough, and the interpolation's noise can make it far too light.", "The remaining notes are on the crystal's structure and ground state.", "The gap of a halide in r²SCAN is typically 25 to 35% too narrow, by our tests."], "caution": "Some of these results are doubtful; see the notes after them.", "values": {"electron_mass_mₑ": 0.68, "electron_density_of_states_mass_mₑ": 0.68, "effective_density_of_conduction_states_at_300_K_per_cm3": 1.4e+19, "conduction_bottom_at": "Γ", "distance_to_the_next_conduction_band_eV": 3.34, "hole_mass_mₑ": 39, "hole_density_of_states_mass_mₑ": "over 50", "valence_top_at": "Γ", "distance_to_the_next_valence_band_eV": 0.0}, "structure": {"cell": {"a": 8.5}, "sites": [["K", "4a", 0, 0, 0], ["P", "4b", 0.5, 0.5, 0.5], ["F", "24e", 0.3099, 0, 0]], "relaxed_in": "r²SCAN", "starting_structure": "a calculated one from the Alexandria database"}, "ground_state": {"method": "r²SCAN", "program": "dft", "energy_above_hull_meV_per_atom": 32, "magnetic_order": "none"}, "notes_on_the_results": {"notes": ["Holes, whose edge lies at Γ: 38.8 mₑ in all directions. Their density-of-states mass, with all bands and valleys, is 53 mₑ. Three bands meet at the edge, to within 5 meV.", "A check of the slopes at some points suggests that the interpolation makes the holes about 9% too heavy.", "The remaining notes are on the crystal's structure and ground state.", "The crystal lies 32 meV per atom above another structure of this formula, one from the Materials Project in space group R-3."]}, "run_times": {"this_property": ["r²SCAN single point with band energies, 3 runs (8 atoms, 4×4×4 k-mesh): from 4 s (bands at 24 k-points) to 6 s (bands at 42 k-points) on 4 vCPUs (Intel Xeon), summing to 16 s.", "r²SCAN single point with band energies, 2 runs (8 atoms, 4×4×4 k-mesh, bands at 320 k-points): 7 to 10 s each on 16 vCPUs (Intel Xeon).", "BoltzTraP2, band interpolation and Boltzmann transport (8 atoms, 4 bands, 58 irreducible k-points): 6 s on 4 vCPUs (AMD EPYC).", "Together these used 6.0 vCPU-minutes."]}}